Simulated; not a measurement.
{"formula": "ReB2", "space_group": "P6_3/mmc", "property": "relaxed structure and ground state", "method": {"name": "HSEsol", "program": "dft", "in_general": "The crystal is relaxed with density functional theory in a plane-wave PAW code, using HSEsol, a hybrid of PBEsol with a quarter of exact exchange at short range, with spin. DFT starts from a learned potential's guess (PET-MAD or PET-OMat) where that lies near the starting structure, and from the starting structure too where the guess goes far. A few collinear magnetic orders are tried wherever a moment survives, and the relaxation keeps the starting symmetry unless such an order lowers it. All this is at 0 K, for perfectly ordered crystals, without zero-point energy, spin–orbit coupling, a Hubbard U or long-range dispersion forces. Here r²SCAN relaxes each crystal first and searches its magnetic orders. HSEsol then relaxes it again on a coarser k-mesh, and its energy is corrected to the usual mesh by the change that r²SCAN shows between the two. In HSE06, where we tested it, that leaves an error of about 2 meV per atom in an insulator, and up to 20 in a metal. Where both functionals give a crystal no moments and a gap of over 0.15 eV, and r²SCAN shows that the coarser mesh displaces its structure, that is corrected in the same way.", "caveats": ["HSEsol keeps HSE06's screening length, which HSE06's authors chose partly by its agreement with 13 solids' measured band gaps."]}, "notes": ["HSEsol began from r²SCAN's result, and ran on a coarser k-mesh. Its energy is corrected to the usual mesh by the change that r²SCAN shows between the two, which in a metal leaves it uncertain by 5 to 20 meV per atom."], "values": {"volume_Å3_per_atom": 8.86, "density_g_per_cm3": 12.98, "formation_energy_eV_per_atom": -0.514, "band_gap_eV": 0.0, "magnetic_order": "none"}, "structure": {"cell": {"a": 2.876, "c": 7.42}, "sites": [["Re", "2c", "1/3", "2/3", 0.25], ["B", "4f", "1/3", "2/3", 0.5485]], "relaxed_in": "HSEsol", "starting_structure": "a measured one from the Crystallography Open Database", "before_relaxation": {"space_group": "P6_3/mmc", "cell": {"a": 2.9, "c": 7.478}, "sites": [["Re", "2c", "1/3", "2/3", 0.25], ["B", "4f", "1/3", "2/3", 0.548]]}}, "measured": ["Measured at an unlisted temperature: a = 2.900 Å and c = 7.478 Å (Acta Crystallographica, 1962; COD 2310090). The relaxed volume is 2.4% smaller. In the measured cell, the relaxed fractional coordinates put every atom within 0.01 Å of its measured place."], "notes_on_the_results": {"notes": ["Relaxed ReB₂: space group P6_3/mmc, 6 atoms in the primitive cell, 8.86 Å³ per atom, 12.98 g/cm³", "Neighbours: Re has 8 B (2 at 2.21 and 6 at 2.23 Å) and 6 Re at 2.88 Å. B has 3 B at 1.81 Å and 4 Re (1 at 2.21 and 3 at 2.23 Å).", "Formation energy: −0.514 eV per atom, from hcp Re (space group P6_3/mmc) and α-rhombohedral B (space group R-3m).", "Magnetism: no moments. No lower state with moments came from a search in r²SCAN, or from a start with high spins in HSEsol.", "r²SCAN had relaxed the crystal to 9.07 Å³ per atom.", "Band gap (HSEsol): none, so it is a metal."]}, "run_times": {"this_calculation": ["r²SCAN single point, 7 runs (6 atoms): from 1 s (324 k-points) to 9 s (720 k-points, spin-polarised, light settings) on 4 vCPUs (AMD EPYC), summing to 37 s.", "r²SCAN relaxation, 2 runs (6 atoms): 12 s (2,023 k-points, 4 steps) and 16 s (845 k-points, 5 steps) on 4 vCPUs (AMD EPYC).", "HSEsol single point, 3 runs (6 atoms, 324 k-points): from 11 s to 43 s (spin-polarised) on 16 vCPUs (AMD EPYC), summing to 73 s.", "HSEsol relaxation (6 atoms, 324 k-points, 6 steps): 49 s on 16 vCPUs (AMD EPYC).", "Together these used 37 vCPU-minutes."]}}